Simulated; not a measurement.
{"formula": "AgPuH2Br8", "space_group": "P-1", "property": "refractive index and optical absorption", "method": {"name": "r²SCAN+rVV10 by independent particles, moved to HSE06's gap, without excitons, local fields, phonons or spin–orbit coupling", "program": "dft", "known_error": "We have no test on magnets, and in our tests on 54 other crystals with direct gaps over 1.2 eV, it missed the refractive index measured below the gap by 3% on average."}, "notes": ["Spin–orbit coupling, which is left out, splits a partly filled f shell, and may change the gap and this spectrum markedly.", "The onsets share the error of HSE06's gap. We have no test on such magnets, and in our tests on four magnetic dioxides of actinides HSE06 missed the measured gap by 0.3 eV on average.", "Coordinates of k are in the reciprocal axes of the conventional cell.", "The remaining notes are on the crystal's structure and ground state.", "A partly filled 5f shell has several states in r²SCAN, and a calculation can end in one that is up to 0.1 eV per atom above the lowest, with another gap and another ranking of the magnetic orders.", "r²SCAN puts the filled 5f levels of plutonium too high and the empty ones too low, so the real gap may be much wider than r²SCAN's, as it was by 1.5 to 2 eV in our tests of three dioxides.", "r²SCAN+rVV10 can choose the wrong magnetic order, or give one to a crystal that really has none."], "caution": "Some of these results are doubtful; see the notes after them.", "structure": {"cell": {"a": 6.457, "b": 7.464, "c": 6.972, "alpha": 90.08, "beta": 88.66, "gamma": 90.02}, "sites": [["Ag", "1a", 0, 0, 0], ["Pu", "1c", 0, 0.5, 0], ["H", "2i", 0.2592, 0.19, 0.3501], ["Br", "2i", 0.2538, 0.2419, 0.8374], ["Br", "2i", 0.2502, 0.7574, 0.8328], ["Br", "2i", 0.2492, 0.5026, 0.3114], ["Br", "2i", 0.2592, 0.9956, 0.3479]], "relaxed_in": "r²SCAN+rVV10", "starting_structure": "a calculated one from the Alexandria database"}, "values": {"refractive_index_at_long_wavelengths": 2.33, "electronic_permittivity": 5.44, "refractive_index_at_589_nm": 2.0, "refractive_index_at_589_nm_by_polarisation": {"at 3° from b": 1.66, "at 36° from a": 1.97, "at 35° from c": 2.32}, "birefringence_at_long_wavelengths": 0.494, "birefringence_at_589_nm": 0.658, "abbe_number": null, "onset_of_direct_absorption_at_1_per_μm_eV": 1.05, "onset_above_band_gap_eV": 0.23, "onset_of_direct_absorption_at_10_per_μm_eV": 1.32, "direct_absorption_at_589_nm_per_μm": 6.6, "efficiency_of_an_ideal_solar_cell_0.5_μm_thick_by_direct_absorption_percent": 22.7}, "ground_state": {"method": "r²SCAN+rVV10", "program": "dft", "energy_above_hull_meV_per_atom": 20, "magnetic_order": "ferrimagnetic", "kind_of_order_is_decided_in_this_method": false}, "notes_on_the_results": {"notes": ["Every transition is moved up by 0.56 eV, which makes the least direct gap 0.85 eV, as in HSE06. The band gap in HSE06 is 0.81 eV, and without phonons nothing is absorbed between the two.", "The transition across r²SCAN+rVV10's least direct gap, at the zone-boundary point k = (0, 0.5, −0.5), is forbidden or nearly so: its Kane energy 2|p|²/m is under 0.01 eV. No transition at that point up to 3.0 eV higher has a mean Kane energy of 1 eV.", "Some polarisation reaches 1 per μm at 1.02 eV, and at 1.15 eV all of them do, a spread of 0.13 eV. The first polarisation lies along a and the last nearly perpendicular to the ab plane, 88° apart.", "Up to 8 eV, the mean ε₂, smoothed by 0.1 eV, has peaks of 4.5 at 1.5 eV, 2.1 at 3.4 eV, 2.4 at 5.7 eV and 3.3 at 7.0 eV.", "Light of 589 nm lies above the direct gap, so the index there is the real part of a complex one, which we haven't tested and which can change fast with the wavelength. The mean index doesn't rise from 656 nm to 486, where it is 1.96 and 1.92, so it has no Abbe number.", "Sunlight (AM1.5G) offers 53.7 mA/cm² above the band gap of 0.81 eV, of which a film 500 nm thick on a mirror, with no reflection at its front, absorbs 47.0. With only the radiative loss of a perfect absorber with that gap, a film's efficiency would be 22.7%. That is as uncertain as the absorption near the edge.", "The shift exceeds the gap that it corrects, so the strength of the absorption near the edge is uncertain. Where that absorption is strong, the index is uncertain too, even at long wavelengths. In a magnet one shift for all transitions is crude, and those within an ion's own shell, which colour many such crystals, are missing. Local fields would lower the index and the absorption most for light polarised perpendicular to its chains. With Pu, spin–orbit coupling could lower the edge by anything from almost nothing to about 1.2 eV, and no value from this spectrum is corrected for that. If p, d or f levels of Pu form a band edge, spin–orbit coupling mixes them, which can brighten a weak or forbidden transition, though not one that parity forbids, and can shrink the spread between polarisations. r²SCAN+rVV10 misplaces the f levels of Pu, so the transitions from or to them are unreliable.", "The remaining notes are on the crystal's structure and ground state.", "The ground state's moments on plutonium are the spins alone, without the orbital moments that spin–orbit coupling brings. The real moments on plutonium, and their order, may be quite different, or they may vanish.", "The magnetic order is undecided, since the lowest states are too close to rank with confidence.", "The gap depends on the order: in r²SCAN+rVV10 and on the same k-points, another state, with opposed spins and no net moment, has a gap that is 0.09 eV wider."]}, "run_times": {"this_property": ["HSE06 single point with band energies, 3 runs (12 atoms, 24 k-points, bands at 7 k-points, spin-polarised): 4.7 to 12 min each on 16 vCPUs, summing to 21 min.", "PBEsol+U single point, 2 runs (12 atoms, 8 k-points, spin-polarised): 17 to 26 s each on 4 vCPUs (Intel Xeon).", "PBEsol+U search for the lowest filling of the orbitals (12 atoms, 8 k-points, spin-polarised, light settings): 47 s on 4 vCPUs (Intel Xeon).", "r²SCAN+rVV10 single point with independent-particle optics, 2 runs (12 atoms, 120 k-points, spin-polarised): 83 s (1 k-point for the optics, 28 empty bands) and 25 min (72 empty bands, k·p interpolation between the k-points) on 16 vCPUs (Intel Xeon).", "Together these used 13 vCPU-hours."]}}